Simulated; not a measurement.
{"formula": "YFeSi2", "space_group": "P2_1/m", "property": "electric field gradients and quadrupole couplings", "method": {"name": "r²SCAN", "program": "dft", "known_error": "In our tests on 74 crystals, none a known magnet or with a U, 83 quadrupole couplings lay typically 10% from the measured ones, but small ones can be far off, and in four salts with nearly degenerate d orbitals Fe's Mössbauer splittings were mostly 1.6 to 3 times too large."}, "notes": ["The gradients are for atoms at rest. Vzz is the tensor's principal value of largest size. A site's number counts its element's sites in the structure's order."], "caution": "Some of these results are doubtful; see the notes after them.", "values": {"sites": {"Y": {"Vzz_1e21_V_per_m2": 2.37, "asymmetry": 0.42}, "Fe": {"Vzz_1e21_V_per_m2": 3.31, "asymmetry": 0.8, "Vzz_axis": "at 28° to its shortest bond (to Si)"}, "Si1": {"Vzz_1e21_V_per_m2": -2.61, "asymmetry": 0.83}, "Si2": {"Vzz_1e21_V_per_m2": -1.89, "asymmetry": 0.59}}}, "structure": {"cell": {"a": 4.259, "b": 3.958, "c": 7.946, "beta": 103.48}, "sites": [["Y", "2e", 0.1058, 0.25, 0.2076], ["Fe", "2e", 0.3848, 0.25, 0.6109], ["Si", "2e", 0.4558, 0.25, 0.9024], ["Si", "2e", 0.8274, 0.25, 0.505]], "relaxed_in": "r²SCAN", "starting_structure": "a calculated one, made by putting other elements into a structure from the Materials Project or the Crystallography Open Database and relaxing it with the learned potential PET-OMat"}, "ground_state": {"method": "r²SCAN", "program": "dft", "energy_above_hull_meV_per_atom": 0, "magnetic_order": "antiferromagnetic"}, "notes_on_the_results": {"notes": ["By Löwdin's projections, Fe's d orbitals hold 7.13 electrons, and dxy + dx²−y² − (dxz + dyz)/2 − dz² is +0.13, with z along the axis of Vzz. These counts move charge from anions to cations, so they compare only between sites with like neighbours, and to about 0.03 electron. A positive imbalance makes Vzz more positive, but uneven p orbitals, which aren't counted, often outweigh it.", "At Y, Si1 and Si2, a coarser mesh of k-points may change the gradient by up to a quarter, or by 0.04 × 10²¹ V/m² where it is small.", "The gradients are those of the magnetic state, whose order, uneven filling of the orbitals or slight distortion can give a site a gradient or an asymmetry that the structure's symmetry forbids. Where it makes a site's atoms differ, the largest is given. Vzz runs from −1.89 to −1.82 at Si2.", "Where the asymmetry is near 1, Vzz's sign and axis say little.", "The remaining notes are on the crystal's structure and ground state.", "Learned potentials relaxed some other structures of this formula and put them higher, and DFT didn't calculate them, so one may still be lower.", "DFT often gives a metal weak moments that the real one lacks, so this one's may not be real.", "In its magnetic order, a distortion shifts atoms by up to 0.01 Å, which is averaged out in the structure that is given."]}, "run_times": {"this_property": ["r²SCAN single point with electric field gradients, 2 runs (32 atoms, spin-polarised): 1.9 min (120 k-points) and 3.7 min (245 k-points) on 16 vCPUs (AMD EPYC).", "r²SCAN single point (32 atoms, 192 k-points, spin-polarised): 13 min on 16 vCPUs (AMD EPYC).", "Together these used 5.0 vCPU-hours."]}}